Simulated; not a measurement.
{"formula": "BaRu2Xe5F22", "space_group": "Fmmm", "property": "dielectric response", "method": {"name": "r²SCAN finite displacements for the vibrations and the Born charges, by forces and Berry phases, and HSE06 perturbation theory for the electronic permittivity, at 0 K, in its magnetic order", "program": "dft", "known_error": "In our tests of this method on magnetic insulators in which HSE06 gave a value, most of them with a U, the electronic permittivity was typically 5% from the measured one (12 crystals, whose mean errors reached 10%), and the static one typically 7% (15, many measured at room temperature, whose mean errors reached 21%), but no tested crystal had a moment on a 4d or 5d metal."}, "notes": ["Perturbation theory here doesn't take r²SCAN with spin, so the electronic permittivity is HSE06's, on the same structure.", "The indices and the reflectance, at normal incidence, hold well below the gap and above the vibrations, and the polarisability is by Clausius and Mossotti's relation. A single permittivity is a mean over directions, and the single index and the reflectance follow from the mean electronic permittivity. The principal indices are listed lowest first, and the birefringence is their spread.", "Tensors have x along a and y in the plane of a and b, and a Born tensor is that of the atom at its site's listed position, with a row for each direction of the field. An element's sites are numbered in the structure's order.", "The listed frequencies are harmonic, at Γ and transverse, with each degenerate set given once. Stability away from Γ wasn't calculated.", "The values leave out spin–orbit coupling.", "The remaining notes are on the crystal's structure and ground state.", "The magnetic orders were compared without spin–orbit coupling, which is strong on Ru, and can change which is lowest.", "r²SCAN can choose the wrong magnetic order, or give one to a crystal that really has none."], "caution": "Some of these results are doubtful; see the notes after them.", "structure": {"cell": {"a": 12.15, "b": 13.731, "c": 13.65}, "sites": [["Ba", "4a", 0, 0, 0], ["Ru", "8d", 0.25, 0, 0.25], ["Xe", "4b", 0, 0, 0.5], ["Xe", "8c", 0, 0.25, 0.25], ["Xe", "8e", 0.25, 0.25, 0], ["F", "8h", 0, 0.3539, 0], ["F", "16m", 0, 0.1784, 0.121], ["F", "16n", 0.1232, 0, 0.1717], ["F", "16o", 0.1857, 0.1149, 0], ["F", "32p", 0.1862, 0.0961, 0.3279]], "relaxed_in": "r²SCAN", "starting_structure": "a calculated one from the Materials Project"}, "values": {"static_permittivity": 5.87, "electronic_permittivity": 2.39, "ionic_permittivity": 3.48, "refractive_index": 1.55, "principal_refractive_indices": [1.489, 1.541, 1.61], "birefringence": 0.12, "reflectance_below_the_gap": 0.046, "electronic_polarisability_Å3_per_formula_unit": 43.1, "static_permittivity_tensor": [[4.99, 0, 0], [0, 7.14, 0], [0, 0, 5.49]], "electronic_permittivity_tensor": [[2.22, 0, 0], [0, 2.59, 0], [0, 0, 2.38]], "born_charges_e": [{"site": "Ba", "mean": 3.41, "tensor": [[3.41, 0, 0], [0, 3.39, 0], [0, 0, 3.45]]}, {"site": "Ru", "mean": 4.25, "tensor": [[4.32, 0, -0.17], [0, 4.29, 0], [-0.16, 0, 4.13]]}, {"site": "Xe1", "mean": 1.8, "tensor": [[1.05, 0, 0], [0, 3.28, 0], [0, 0, 1.06]]}, {"site": "Xe2", "mean": 1.93, "tensor": [[1.08, 0, 0], [0, 1.71, 0.77], [0, 1.07, 3.01]]}, {"site": "Xe3", "mean": 2.15, "tensor": [[1.52, 1.02, 0], [0.72, 3.68, 0], [0, 0, 1.24]]}, {"site": "F1", "mean": -0.91, "tensor": [[-0.55, 0, 0], [0, -1.67, 0], [0, 0, -0.51]]}, {"site": "F2", "mean": -1.02, "tensor": [[-0.52, 0, 0], [0, -0.9, -0.55], [0, -0.72, -1.63]]}, {"site": "F3", "mean": -1.02, "tensor": [[-1.49, 0, -0.8], [0, -0.5, 0], [-0.74, 0, -1.07]]}, {"site": "F4", "mean": -1.12, "tensor": [[-0.87, -0.69, 0], [-0.72, -1.92, 0], [0, 0, -0.56]]}, {"site": "F5", "mean": -0.93, "tensor": [[-0.71, 0.44, 0.33], [0.42, -1.17, -0.56], [0.34, -0.59, -0.9]]}], "infrared_active_frequencies_cm-1": [20, 23, 32, 35, 36, 38, 38, 50, 54, 61, 67, 67, 69, 75, 80, 89, 102, 108, 197, 200, 200, 203, 205, 206, 216, 223, 225, 225, 231, 232, 276, 280, 280, 289, 292, 461, 478, 487, 499, 526, 616, 637, 655, 655, 656], "permittivity_that_each_adds": [0.01, 0.0, 0.1, 0.5, 0.0, 0.02, 0.21, 0.28, 0.14, 0.07, 0.03, 0.14, 0.01, 0.15, 0.02, 0.28, 0.34, 0.22, 0.03, 0.02, 0.0, 0.1, 0.06, 0.0, 0.03, 0.06, 0.03, 0.0, 0.02, 0.01, 0.0, 0.01, 0.02, 0.01, 0.0, 0.07, 0.08, 0.02, 0.04, 0.08, 0.07, 0.06, 0.02, 0.03, 0.07], "other_optical_frequencies_cm-1": [15, 25, 33, 40, 47, 52, 60, 68, 77, 79, 85, 85, 87, 114, 121, 128, 130, 133, 137, 194, 198, 210, 240, 249, 253, 258, 259, 262, 262, 281, 493, 495, 502, 503, 508, 569, 585, 586, 586, 652, 653, 657], "highest_polar_longitudinal_frequency_cm-1": 691}, "ground_state": {"method": "r²SCAN", "program": "dft", "energy_above_hull_meV_per_atom": 0, "magnetic_order": "ferromagnetic", "kind_of_order_is_decided_in_this_method": false}, "notes_on_the_results": {"notes": ["Of the 3.48 that the ions add to the mean permittivity, 0.50 comes from the vibration at 35 cm⁻¹ (kinetic energy 53% Xe, 33% Ba and 14% F), 0.34 from that at 102 cm⁻¹ (36% Ba, 30% F, 22% Ru and 11% Xe) and 0.28 from that at 50 cm⁻¹ (58% Xe, 20% F and 16% Ba). The polar vibrations' mean frequency, weighted by what each adds and taken over inverse squares, is 59 cm⁻¹.", "The lowest optical vibration's kinetic energy is 100% F, and the highest one's 70% F and 30% Ru.", "The lowest frequency is too near zero to tell whether the crystal would distort, since for such a vibration a real one under 20 cm⁻¹ can't be told from an imaginary one.", "The structure's symmetry forbids piezoelectricity.", "For comparison, the crystal was relaxed again and calculated wholly in PBEsol, with a U of 3.5 eV on Ru. Its volume there is 1.1% larger. Its gap on the k-mesh is then 1.98 eV. That gives a mean electronic permittivity of 2.55 and no firm static one, with the lowest vibration at 19i cm⁻¹. That relaxation, and any run in PBEsol with phonons or Berry phases, count in this record's times, but not in its values.", "The remaining notes are on the crystal's structure and ground state.", "The magnetic order is undecided, since the lowest states are too close to rank with confidence.", "The gap depends on the order: in r²SCAN and on the same k-points, another state, with opposed spins and no net moment, has a gap that is 0.06 eV wider.", "Without a U, the gap in r²SCAN of a compound with moments on an open d shell can be several times too narrow."]}, "run_times": {"this_property": ["r²SCAN finite-difference Γ-point phonons with their ground state (30 atoms, 3×3×3 k-mesh, spin-polarised): 7.1 min on 16 vCPUs (AMD EPYC).", "r²SCAN single point with Berry-phase polarisation, 32 runs (30 atoms, 4×4×4 k-mesh, spin-polarised): 18 to 99 s each on 16 vCPUs, summing to 26 min.", "HSE06 single point (30 atoms, 2×2×2 k-mesh, spin-polarised): 33 s on 16 vCPUs (AMD EPYC).", "HSE06 DFPT permittivity and Born charges with their ground state (30 atoms, 2×2×2 k-mesh, further k-points of its own for the field's response, spin-polarised): 4.3 min on 32 vCPUs (AMD EPYC).", "PBEsol+U single point (30 atoms, 16 k-points, spin-polarised): 25 s on 4 vCPUs (AMD EPYC).", "PBEsol+U relaxation, 2 runs (30 atoms, spin-polarised): 23 s (16 k-points, 8 steps) and 23 s (4×4×4 k-mesh, 2 steps) on 16 vCPUs (AMD EPYC).", "PBEsol+U single point with band energies, 2 runs (30 atoms, 4×4×4 k-mesh, spin-polarised): 31 s (bands at 28 k-points) and 35 s (bands at 48 k-points) on 16 vCPUs (AMD EPYC).", "PBEsol+U DFPT Γ-point phonons, permittivity and Born charges with their ground state (30 atoms, 3×3×3 k-mesh, further k-points of its own for the field's response, spin-polarised): 3.1 min on 16 vCPUs (AMD EPYC).", "Together these used 13 vCPU-hours."]}}